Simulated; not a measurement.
{"property": "binding energies and charge levels of a defect pair", "host": "zinc-blende GaAs", "formula": "GaAs", "space_group": "F-43m", "defect": "Cu on a site of Ga next to a vacancy of As", "symbol": "Cu_Ga–v_As", "method": "The defects' values and the gaps are calculated by DFT, and not measured. The main ones are the hybrid HSE06's, with r²SCAN's beside them where those were obtained. The program is the DFT code (and for some runs version 0.2.0), a plane-wave PAW code, at 420 eV, with one mean-value k-point in each supercell. In every functional the cell is held at r²SCAN's lattice, and the host's sites and the distances between them are r²SCAN's. At each charge r²SCAN relaxed many starts in the small cell (sites, bonds made or broken, spins and random moves), and the best of those in the main cell. HSE06 then relaxed the best few at the charges that might be stable, with further starts where a carrier might settle on one atom. In the main cell the lowest states' energies add r²SCAN's change from that k-point to a 2×2×2 mesh. Charged cells have Kumagai and Oba's correction (Phys. Rev. B 89, 195205), by our own code, with the static permittivity. Band edges are the perfect crystal's in the same functional, a hybrid's from a coarse mesh plus r²SCAN's change to a fine one, and they aren't shifted to the measured gap. As a check of the size, r²SCAN's lowest structures were relaxed again in the large cell. There is no spin–orbit coupling, dispersion term or vibrational energy. Each run's spin is collinear and fixed. Open shells with no net spin were tried only on dangling bonds in a covalent crystal, or where some moments had turned over by themselves. Holes on separate anions were mostly tried only with parallel spins, so their net spin is undecided.", "known_error": "Against 60 measured levels of pairs, most of them in Si and none a deep one in an oxide, this method's HSE06 missed by 0.09 eV on average and by at most 0.42, so close levels or spins may be in the wrong order, and 14 of the 60 came out metastable or at or beyond a band's edge. Against 18 measured binding energies HSE06 missed by 0.21 eV on average and by at most 0.74, nearly always binding too strongly. Other functionals' values weren't checked against measurements. Levels in wide-gap oxides and nitrides are probably less sure, since they move with the share of exact exchange. The large cell moved about 95% of r²SCAN's levels and bindings by 0.09 eV or less, though it tends to move a layered host's further. Searching 61 defects again, with three times the random moves, found a lower state in HSE06 for 5 of them, by 0.2 to 0.5 eV, and at 7 of 183 stable charges.", "definitions": "The two parts are nearest neighbours of their kinds of site, and an interstitial lies beside its partner or on an atom beside it. A binding energy is the separate parts' energy less the pair's, so it's positive where they attract. At a fixed charge the parts share it in the cheapest way that their counted states allow, which may leave a hole (h⁺) or an electron (e⁻) to the crystal. At a given Fermi level each has its own stable charge, and electrons come and go at that level. A neutral defect is the lowest of its neutral state and its charged ones with their carriers given to the crystal, at the band's edge or self-trapped. Each charge has the lowest sites, shape and spin that were found for it, so a level may join states on unlike sites. Levels are thermodynamic. Stable charges, structures and unlabelled values are HSE06's. A level at or just beyond an edge is of a localised state, and may lie inside the real gap, above all where HSE06's is too narrow. Another functional's values are for the same charges, from its own valence band, and may lie outside its own gap. They're left out where no such state was obtained in it, or its lowest isn't counted. A state isn't counted if a carrier has over 30% of its weight spread on the far half of the atoms, so shallow, hydrogen-like levels are missing, and such a donor or acceptor shows as charged across the gap. Nor is one in which the host breaks down at an extreme charge, by joining its anions with more holes than the parts bring or by further atoms leaving their sites, though most that have a milder charge's shape do count, as do most pairs with v_O at +2. Such states weren't searched in full. A state's energy is its cell's less the perfect cell's, with its electrons exchanged at the valence band's top and no reservoir for its atoms. Its nearest atoms are in Å from its middle. An atom's moment is the spin in its share of the cell, which can be a neighbour's dangling bond's. A small v is a vacancy.", "notes_with_values_in_HSE06_unless_they_name_another_method": ["Some of these results are doubtful; see the notes after them."], "band_gap_eV": {"HSE06": 1.35, "r2SCAN": 0.96}, "binding_energies": {"at_fixed_charge": [{"reaction": "Cu_Ga(0) + v_As(+1) → Cu_Ga–v_As(+1)", "binding_eV": {"HSE06": 1.64, "r2SCAN": 1.13, "r2SCAN_in_the_large_cell": 1.13}}, {"reaction": "Cu_Ga(-2) + v_As(+1) → Cu_Ga–v_As(-1)", "binding_eV": {"HSE06": 1.27, "r2SCAN": 1.15, "r2SCAN_in_the_large_cell": 1.15}}, {"reaction": "Cu_Ga(-2) + v_As(-1) → Cu_Ga–v_As(-3)", "binding_eV": {"HSE06": 0.19, "r2SCAN": 0.15, "r2SCAN_in_the_large_cell": 0.17}}], "by_fermi_level_in_HSE06": [{"fermi_level": "the valence band's top", "reaction": "Cu_Ga(0) + v_As(+3) + 2 e⁻ → Cu_Ga–v_As(+1)", "binding_eV": {"HSE06": 1.5}}, {"fermi_level": "mid-gap", "reaction": "Cu_Ga(-2) + v_As(+1) → Cu_Ga–v_As(-1)", "binding_eV": {"HSE06": 1.27}}, {"fermi_level": "the conduction band's bottom", "reaction": "Cu_Ga(-2) + v_As(-1) → Cu_Ga–v_As(-3)", "binding_eV": {"HSE06": 0.19}}], "between_neutral_defects_in_HSE06": {"binding_eV": {"HSE06": 1.84}, "with_their_carriers_in_the_crystal": []}}, "stable_charges_in_HSE06": [1, -1, -3], "charge_transition_levels": [{"transition": "(+1/-1)", "above_valence_band_eV": {"HSE06": 0.52, "r2SCAN": 0.28, "r2SCAN_in_the_large_cell": 0.27}, "below_conduction_band_in_HSE06_eV": 0.83}, {"transition": "(-1/-3)", "above_valence_band_eV": {"HSE06": 1.31, "r2SCAN": 1.05, "r2SCAN_in_the_large_cell": 1.04}, "below_conduction_band_in_HSE06_eV": 0.04}], "levels_of_metastable_charges_between": [{"transition": "(+1/0)", "above_valence_band_eV": {"HSE06": 0.75, "r2SCAN": 0.44}, "below_conduction_band_in_HSE06_eV": 0.6}, {"transition": "(0/-1)", "above_valence_band_eV": {"HSE06": 0.3, "r2SCAN": 0.13}, "below_conduction_band_in_HSE06_eV": 1.05}, {"transition": "(-1/-2)", "above_valence_band_eV": {"HSE06": 1.34, "r2SCAN": 1.05, "r2SCAN_in_the_large_cell": 1.04}, "below_conduction_band_in_HSE06_eV": 0.01}, {"transition": "(-2/-3)", "above_valence_band_eV": {"HSE06": 1.29, "r2SCAN": 1.05, "r2SCAN_in_the_large_cell": 1.04}, "below_conduction_band_in_HSE06_eV": 0.06}], "parts_alone": {"Cu_Ga": {"stable_charges_in_HSE06": [0, -1, -2], "charge_transition_levels": [{"transition": "(0/-1)", "above_valence_band_eV": {"HSE06": 0.18, "r2SCAN": 0.16, "r2SCAN_in_the_large_cell": 0.14}, "below_conduction_band_in_HSE06_eV": 1.17}, {"transition": "(-1/-2)", "above_valence_band_eV": {"HSE06": 0.49, "r2SCAN": 0.42, "r2SCAN_in_the_large_cell": 0.42}, "below_conduction_band_in_HSE06_eV": 0.86}]}, "v_As": {"stable_charges_in_HSE06": [3, 1, -1], "charge_transition_levels": [{"transition": "(+3/+1)", "above_valence_band_eV": {"HSE06": 0.07, "r2SCAN": -0.16, "r2SCAN_in_the_large_cell": -0.15}, "below_conduction_band_in_HSE06_eV": 1.28}, {"transition": "(+1/-1)", "above_valence_band_eV": {"HSE06": 0.78, "r2SCAN": 0.56, "r2SCAN_in_the_large_cell": 0.55}, "below_conduction_band_in_HSE06_eV": 0.57}], "levels_of_metastable_charges_between": [{"transition": "(+3/+2)", "above_valence_band_eV": {"HSE06": 0.24, "r2SCAN": -0.03, "r2SCAN_in_the_large_cell": -0.03}, "below_conduction_band_in_HSE06_eV": 1.11}, {"transition": "(+1/0)", "above_valence_band_eV": {"HSE06": 0.95, "r2SCAN": 0.68, "r2SCAN_in_the_large_cell": 0.68}, "below_conduction_band_in_HSE06_eV": 0.4}, {"transition": "(0/-1)", "above_valence_band_eV": {"HSE06": 0.61, "r2SCAN": 0.43, "r2SCAN_in_the_large_cell": 0.41}, "below_conduction_band_in_HSE06_eV": 0.74}]}}, "states": [{"method": "HSE06", "charge": 2, "stable_for_fermi_levels_eV": null, "net_spin_μB": 1, "structure": "One Cu lies 0.43 Å from a 4-fold site of Ga, with 3 As at 2.30 to 2.37 Å. A 4-fold site of As is empty, 2.88 Å from the Cu. Its largest moments, in μB, are 0.20 on Cu and 0.18 on As.", "energy_eV": {"HSE06": 2020.328}, "of_which_Kumagai_Oba_correction_eV": 0.176}, {"method": "HSE06, with r²SCAN's change to the finer mesh in its energy", "charge": 1, "stable_for_fermi_levels_eV": [0.0, 0.52], "net_spin_μB": 0, "structure": "One Cu lies 0.39 Å from a 4-fold site of Ga, with 3 As at 2.31 Å. A 4-fold site of As is empty, 2.84 Å from the Cu.", "energy_eV": {"HSE06": 2020.192}, "of_which_Kumagai_Oba_correction_eV": 0.012, "nearest_atoms": ["Cu -0.82 0.82 0.82", "As -1.97 -0.83 1.97", "As 0.83 1.97 1.97", "As -1.97 1.97 -0.83", "Ga 2.52 0.93 -2.52", "Ga -0.93 -2.52 -2.52", "Ga 2.53 -2.53 0.93"]}, {"method": "HSE06, with r²SCAN's change to the finer mesh in its energy", "charge": 0, "stable_for_fermi_levels_eV": null, "net_spin_μB": 1, "structure": "One Cu lies 0.31 Å from a 4-fold site of Ga, with 3 As at 2.32 Å. A 4-fold site of As is empty, 2.76 Å from the Cu. Its largest moments, in μB, are 0.42 on Ga and 0.10 on Ga.", "energy_eV": {"HSE06": 2020.94}, "of_which_Kumagai_Oba_correction_eV": 0}, {"method": "HSE06, with r²SCAN's change to the finer mesh in its energy", "charge": -1, "stable_for_fermi_levels_eV": [0.52, 1.31], "net_spin_μB": 0, "structure": "One Cu lies 0.31 Å from a 4-fold site of Ga, with 3 As at 2.32 Å. A 4-fold site of As is empty, 2.77 Å from the Cu.", "energy_eV": {"HSE06": 2021.237}, "of_which_Kumagai_Oba_correction_eV": 0.158, "nearest_atoms": ["Cu 0.79 -0.80 0.80", "Ga -2.13 1.82 0.26", "Ga -2.13 -0.26 -1.82", "As -0.80 -1.99 1.99", "As 2.00 -1.99 -0.79", "As 2.00 0.79 1.99", "Ga 0.86 2.43 -2.43"], "next_state_found": {"method": "HSE06, with r²SCAN's change to the finer mesh in its energy", "higher_by_eV": {"HSE06": 0.12}, "net_spin_μB": 0, "structure": "One Cu lies on a 4-fold site of Ga, with 3 As at 2.33 Å. A 4-fold site of As is empty, 2.73 Å from the Cu."}}, {"method": "HSE06, with r²SCAN's change to the finer mesh in its energy", "charge": -2, "stable_for_fermi_levels_eV": null, "net_spin_μB": 1, "structure": "One Cu lies on a 4-fold site of Ga, with 3 As at 2.32 to 2.33 Å. A 4-fold site of As is empty, 2.74 Å from the Cu. Of the host's other atoms, these have drawn together: Ga–Ga from 4.01 to 2.84 Å. Its largest moments, in μB, are 0.40 on Ga.", "energy_eV": {"HSE06": 2022.575}, "of_which_Kumagai_Oba_correction_eV": 0.478}, {"method": "HSE06, with r²SCAN's change to the finer mesh in its energy", "charge": -3, "stable_for_fermi_levels_eV": [1.31, 1.35], "net_spin_μB": 0, "structure": "One Ga lies between the sites, with 3 As at 2.60 to 2.93 Å and 2 Ga at 2.64 Å. One Cu lies 0.34 Å from a 4-fold site of Ga, with 3 As at 2.33 Å. A 4-fold site of As is empty, 1.34 Å from the Ga and 2.79 Å from the Cu. A 4-fold site of Ga is empty, 1.21 Å from the Ga and 4.28 Å from the Cu. The two empty sites are 2.45 Å apart. Those two atoms are 3.72 Å apart.", "energy_eV": {"HSE06": 2023.864}, "of_which_Kumagai_Oba_correction_eV": 0.958, "nearest_atoms": ["Ga -0.71 -0.72 0.42", "Cu 1.78 1.79 -0.75", "Ga -1.30 1.37 1.91", "Ga 1.37 -1.29 1.93", "As -2.48 0.11 -1.76", "As 0.13 -2.46 -1.76", "As 2.97 0.16 -1.91", "As 0.16 2.97 -1.91", "As 2.97 2.98 0.86", "As -2.52 -2.52 0.93"], "next_state_found": {"method": "HSE06, with r²SCAN's change to the finer mesh in its energy", "higher_by_eV": {"HSE06": 0.19}, "net_spin_μB": 0, "structure": "One Cu lies on a 4-fold site of Ga, with 3 As at 2.33 to 2.34 Å. A 4-fold site of As is empty, 2.72 Å from the Cu. Of the host's other atoms, these have drawn together: Ga–Ga from 4.01 to 2.69 Å."}}, {"method": "HSE06, with r²SCAN's change to the finer mesh in its energy", "charge": -4, "stable_for_fermi_levels_eV": null, "net_spin_μB": 1, "structure": "One Cu lies on a 4-fold site of Ga, with 3 As at 2.33 to 2.34 Å. A 4-fold site of As is empty, 2.70 Å from the Cu. Of the host's other atoms, these have drawn together: Ga–Ga from 4.01 to 2.79 Å. Its largest moments, in μB, are 0.19 on Ga and 0.18 on Ga.", "energy_eV": {"HSE06": 2026.009}, "of_which_Kumagai_Oba_correction_eV": 1.58}], "search": {"charges_tried": [-5, -4, -3, -2, -1, 0, 1, 2, 3], "r2SCAN_relaxations_in_the_small_cell": 417, "r2SCAN_relaxations_in_the_main_cell": 96, "HSE06_relaxations": 26}, "host_crystal": {"lattice": "relaxed in r²SCAN", "primitive_cell_Å": ["2.8335 -2.8335 0.0000", "-2.8335 0.0000 -2.8333", "2.8335 2.8335 0.0000"], "atoms_Å": ["Ga 0.0000 0.0000 0.0000", "As 1.4167 -1.4167 -1.4167"], "static_permittivity_in_r2SCAN_xx_yy_zz": [13.6, 13.6, 13.6], "supercells": {"small": {"atoms": 64, "nearest_image_Å": 11.3}, "main": {"atoms": 216, "nearest_image_Å": 17.0, "matrix": [[3, 6, 3], [3, 0, 3], [3, 0, -3]], "k_point": [0.23, -0.23, -0.25]}, "large": {"atoms": 440, "nearest_image_Å": 23.7}}}, "notes_on_the_results": {"notes_with_values_in_HSE06_unless_they_name_another_method": ["Cu_Ga–v_As(-3) has more of the host's atoms off their sites than at +1, so its further carriers may be held by the rearranged host as much as by the defect.", "In r²SCAN, at some Fermi levels, the atoms of v_As are lower as another defect of charge -3, which isn't counted. There: One Ga lies on a 4-fold site of As, with 3 Ga at 2.39 to 2.40 Å. A 4-fold site of Ga is empty, 2.54 Å from the Ga."]}, "run_times": ["search of many r²SCAN relaxations, four at a time, in the small cell, 14 runs (63 to 64 atoms): 1,145 to 2,293 s each on 16 vCPUs (AMD EPYC).", "r²SCAN relaxation, in the main cell: 72 s on 32 vCPUs (AMD EPYC).", "r²SCAN relaxation, in the main cell, 97 runs: 7 to 31 s each on one H100.", "HSE06 band edges, in the primitive cell (2 atoms): 15 s on 32 vCPUs (AMD EPYC).", "r²SCAN band edges, in the primitive cell, 2 runs (2 atoms): 6 to 25 s each on 32 vCPUs (AMD EPYC).", "HSE06 relaxation, in the main cell, 27 runs: 16 to 177 s each on one H100.", "r²SCAN single point, in the main cell on 2×2×2 k-points: 273 s on 32 vCPUs (AMD EPYC).", "r²SCAN single point, in the main cell on 2×2×2 k-points, 34 runs: 11 to 23 s each on one H100.", "r²SCAN single point, in the main cell, 14 runs: 5 to 9 s each on one H100.", "r²SCAN relaxation, in the large cell, 6 runs: 14 to 41 s each on one H100."]}